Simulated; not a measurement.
{"formula": "Rh2InSi2", "space_group": "I4/mmm", "property": "optical response and colour of a metal", "method": {"name": "r²SCAN", "program": "dft", "known_error": "In our tests on 21 metals, its reflectance near 633 nm missed the measured one by 4 percentage points in the median, but by 19 to 28 in copper, TiN and AuAl₂, and in an earlier test by 38 in VN."}, "notes": ["The spectrum is that of independent particles, without local fields or spin–orbit coupling. The free electrons' damping isn't calculated, but taken as 0.1 eV. The transitions between bands are smeared by 0.1 eV, and their lifetimes, which would smooth peaks and dips, are left out.", "A reflectance is a flat surface's at normal incidence, and the colour is that of its mirror reflection in daylight. They and ε are means over polarisations. The film is free-standing and has that mean ε, and the sunlight is AM1.5G. The sphere is far smaller than the wavelength, and a value for a range is a mean over photon energy. The dip is the lowest clear local minimum from 390 to 750 nm, and its place is only rough.", "The lowest plasmon is taken as the first energy at which ε₁ rises through zero with an ε₂ under 2, or under 5 if that zero is sharp. The strongest peak of energy loss can lie far higher. Over 8 eV ε₁ often grazes zero, so the plasmon can be many eV wide, and another zero could have counted. Its energy hasn't been tested against measurement."], "values": {"unscreened_plasma_energy_of_free_electrons_eV": 5.14, "least_unscreened_plasma_energy_over_polarisations_eV": 3.9, "polarisation_of_plasmon_and_onset": "across c", "lowest_plasmon_eV": 17.94, "interband_onset_eV": null, "reflectance_percent": {"450 nm": 47, "550 nm": 41, "633 nm": 42, "650 nm": 42}, "permittivity_at_633_nm": {"ε1": 4.0, "ε2": 11}, "dip_in_reflectance": {"wavelength_nm": 560, "reflectance_percent": 41}, "interband_ε2": {"0.5 eV": 37, "0.75 eV": 29, "1 eV": 21, "1.25 eV": 12, "1.5 eV": 11, "2 eV": 11, "3 eV": 13, "5 eV": 11}, "colour_CIELAB": {"L*": 71, "a*": 2, "b*": -5, "C*": 6}, "sunlight_absorbed_by_an_opaque_piece_percent": 47, "daylight_through_a_10_nm_film_percent": 34, "width_of_hyperbolic_range_eV": 0.0, "absorption_of_a_small_sphere_in_water_um2_per_um3": {"400 to 700 nm": 14, "700 to 1350 nm": 8.3}, "mean_interband_ε2_from_800_to_2500_nm": 21}, "structure": {"cell": {"a": 3.605, "c": 12.056}, "sites": [["Rh", "4e", 0, 0, 0.3779], ["In", "2a", 0, 0, 0], ["Si", "4d", 0, 0.5, 0.25]], "relaxed_in": "r²SCAN", "starting_structure": "a calculated one from the Alexandria database"}, "ground_state": {"method": "r²SCAN", "program": "dft", "energy_above_hull_meV_per_atom": 57, "magnetic_order": "none"}, "notes_on_the_results": {"notes": ["The free electrons' plasma energy is 5.14 eV (5.7 across c and 3.9 along c). The plasmon is given for light polarised across c, where the crystal conducts best. That polarisation's ε₁ first rises through zero at 1.91 eV, but with an ε₂ of 13 that is too damped to count as a plasmon. The lowest zero that is sharp, or has little loss, is the plasmon at 17.94 eV.", "Up to 8 eV, the mean ε₂ of the transitions between bands has a local peak of 17 at 2.8 eV. For light polarised across c, the ε₂ of the transitions between bands is already over 1 at 0.3 eV, the lowest energy that is looked at, so no onset is given. A clear window, in which it stays under 1 just above the plasmon, is looked for only where the plasmon lies under 5 eV.", "At 633 nm, depending on the polarisation, it reflects 45% across c and 35% along c, a contrast of 9 points by the unrounded values.", "The absorption of a small sphere of it in water has no strong, clear peak between 0.5 and 5 eV, but rises to 41 μm² per μm³ by 5 eV. The sphere's plasmon needs ε₁ near −3.5 and a small ε₂.", "From 6.02 eV to 7.04 eV, ε₁ is negative for one polarisation and positive for another, and that is the widest of several such stretches. But to count as hyperbolic it has to be larger in size than ε₂ in both, and no such range is 0.05 eV wide. Within that stretch it comes nearest at 6.68 eV, where ε is 0.91 + 6.9i across c and −1.6 + 7.4i along c."]}, "run_times": {"this_property": ["r²SCAN single point with independent-particle optics (5 atoms, 800 k-points, 400-point k-mesh for the optics, 64 bands, k·p interpolation between the k-points): 60 s on 4 vCPUs (Intel Xeon)."]}}